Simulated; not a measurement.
{"formula": "RbTlCo2Br6", "space_group": "C2/c", "property": "magnetic ground state among collinear orders", "method": {"name": "r²SCAN+U+rVV10 (U = 2.3 eV on Co)", "program": "dft", "known_error": "On oxides and halides with a U in our tests, it told rightly whether a magnet has a net moment or is an antiferromagnet in 158 of 184, missed measured ordered moments by 0.3 μB on average, and gave an order to 10 of 11 that really have none. Its competing phases and elements may have used any of our builds. Put on one zero, their energies agreed within 0.13 meV per atom in nine of ten, but about one magnetic run in fifty ended in another state."}, "notes": ["The moments are spins alone, and a site's is that within a sphere whose radius is about 0.4 of its atom's shortest bond.", "A label such as Br1 counts that element's sites, in the structure's order.", "The values with spin–orbit coupling rest on a further run, with no atom moved and the spins started along c. All the others leave it out.", "In our tests on five chlorides and bromides, the gap in r²SCAN with a U was up to 1.5 eV too narrow."], "caution": "Some of these results are doubtful; see the notes after them.", "structure": {"cell": {"a": 14.764, "b": 12.387, "c": 7.575, "beta": 109.05}, "sites": [["Rb", "4e", 0, 0.1987, 0.25], ["Tl", "4e", 0, 0.6422, 0.25], ["Co", "8f", 0.2161, 0.0806, 0.7408], ["Br", "8f", 0.1142, 0.4341, 0.1705], ["Br", "8f", 0.1328, 0.0361, -0.0304], ["Br", "8f", 0.1813, 0.2647, 0.6631]], "relaxed_in": "r²SCAN+U+rVV10 (U = 2.3 eV on Co)", "starting_structure": "a calculated one from the Alexandria database"}, "values": {"magnetic_order": "antiferromagnetic", "kind_of_order_is_decided_in_this_method": true, "net_moment_μB_per_formula_unit": 0.0, "site_moments_μB": {"Co": [2.59, -2.59], "Br1": [0.04, -0.04], "Br3": [0.05, -0.05]}, "with_spin_orbit": {"sizes_of_spin_moments_μB": {"Co": 2.58}}, "without_it_on_the_same_k_points": {"sizes_of_spin_moments_μB": {"Co": 2.58}}, "list_of_orders": [{"order": "the ground state's order (spins opposed in all of the Co–Co pairs at 4.28 Å, all at 5.62 Å and all at 6.43 Å)", "energy_meV_per_magnetic_atom": -11.2}, {"order": "spins opposed in all of the Co–Co pairs at 4.28 Å, none at 5.62 Å and none at 6.43 Å", "energy_meV_per_magnetic_atom": -11.2}, {"order": "spins opposed in all of the Co–Co pairs at 4.28 Å, all at 5.62 Å and none at 6.43 Å", "energy_meV_per_magnetic_atom": -11.0}, {"order": "spins opposed in all of the Co–Co pairs at 4.28 Å, none at 5.62 Å and all at 6.43 Å", "energy_meV_per_magnetic_atom": -10.9}, {"order": "parallel spins", "energy_meV_per_magnetic_atom": 0}]}, "ground_state": {"method": "r²SCAN+U+rVV10", "program": "dft", "energy_above_hull_meV_per_atom": 56}, "notes_on_the_results": {"notes": ["By their coarse meshes of k-points, the list's energies can be several meV off.", "The crystal's relaxation moved far from the starting structure.", "Spins are opposed in all of the Co–Co pairs at 4.28 Å and in all at 5.61 Å. The spins form alternating (1 0 −1) layers, 3.7 Å apart.", "This is the lowest state found from 16 collinear starts. The list's distances and energies, per Co, are from rougher runs with fewer k-points, on the structure relaxed from parallel spins. With the two compared states relaxed and with the full k-points, this state lies 11.4 meV per Co below parallel spins. The list leaves out further states, from −6.3 up.", "The electrons with a U may settle in several states, and this is the lowest that a search found in this cell."]}}